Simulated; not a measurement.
{"formula": "EuAuAl", "space_group": "Pnma", "property": "Mössbauer parameters", "of": {"nucleus": "151Eu"}, "method": {"name": "r²SCAN", "program": "dft", "known_error": "In our tests its isomer shifts missed 26 measured ones by 1.3 mm/s on average, of a range of 14."}, "notes": ["The parameters are for atoms at rest. Velocities are for the γ ray of 21.54 keV. The coupling is eQVzz, for the ground level's tabulated quadrupole moment Q of +903 mb (Stone, IAEA, INDC(NDS)-0833, 2021).", "The isomer shift is against EuF₃, from the density at the nucleus by a straight line that is fitted to the measured shifts of 26 sites. It spreads the shifts of Eu(II) about half as widely again as they are measured. For Eu(III) it has held only in oxides and a fluoride. Beside Cl and Br, r²SCAN left that ion partly divalent, and its shift 4 mm/s too low. We haven't compared this nucleus's calculated couplings with measured ones.", "Spin–orbit coupling is left out, which can move the gradients at and beside Eu and Au. In our tests it moved some heavy elements' by next to nothing, and Bi's in Bi₂Se₃ by over half.", "The gradients are those of the magnetic state, whose order, uneven filling of the orbitals or slight distortion can give a site a gradient or an asymmetry that the structure's symmetry forbids.", "In a metal, Eu that is really trivalent or of intermediate valence can come out too nearly divalent, with a shift that is several mm/s too low.", "The remaining notes are on the crystal's structure and ground state.", "r²SCAN puts Eu's filled 4f levels too high, which narrows the gap of a compound of divalent Eu or closes it, and its volume can be 5% too small.", "r²SCAN can choose the wrong magnetic order in a metal."], "caution": "The crystal's structure or ground state is in some doubt; see the notes after the results.", "values": {"sites": {"Eu": {"isomer_shift_mm_per_s": -7.1, "quadrupole_coupling_mm_per_s": 12.42, "Vzz_1e21_V_per_m2": 9.89, "asymmetry": 0.36, "Vzz_axis": "at 36° to its shortest bond (to Au)"}}}, "structure": {"cell": {"a": 7.517, "b": 4.625, "c": 7.715}, "sites": [["Eu", "4c", 0.0151, 0.25, 0.1831], ["Au", "4c", 0.2984, 0.25, 0.8925], ["Al", "4c", 0.1576, 0.25, 0.5728]], "relaxed_in": "r²SCAN", "starting_structure": "a calculated one from the Materials Project"}, "ground_state": {"method": "r²SCAN", "program": "dft", "energy_above_hull_meV_per_atom": 0, "magnetic_order": "antiferromagnetic"}, "notes_on_the_results": {"notes": ["No hyperfine field is given, since in our tests at Eu and Gd its contact part was 3 to 8 times the whole measured field.", "The remaining notes are on the crystal's structure and ground state.", "Learned potentials relaxed some other structures of this formula and put them higher, and DFT didn't calculate them, so one may still be lower.", "In its magnetic order, a distortion strains the crystal by up to 0.3%, which is averaged out in the structure that is given.", "Spin–orbit coupling takes the ground state's density of states at the Fermi level from 0.57 to 0.86 per eV per atom. So large a change may come from a sharp peak, and is then unreliable."]}, "run_times": {"this_property": ["r²SCAN single point with electric field gradients, 2 runs (24 atoms, spin-polarised): 70 s (160 k-points) and 3.3 min (360 k-points) on 16 vCPUs (AMD EPYC)."]}}